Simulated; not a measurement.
{"formula": "Sr2ScSbO6", "space_group": "C2/m", "property": "dielectric response", "method": {"name": "r²SCAN perturbation theory, at 0 K", "program": "dft", "known_error": "In our tests against measurements, in r²SCAN, electronic permittivities under 5, in transition metals' compounds, were typically 10% off (4 crystals), and static ones under 20 were 4% off (85, mostly measured at room temperature)."}, "notes": ["The indices and the reflectance, at normal incidence, hold well below the gap and above the vibrations, and the polarisability is by Clausius and Mossotti's relation. A single permittivity is a mean over directions, and the single index and the reflectance follow from the mean electronic permittivity. The principal indices are listed lowest first, and the birefringence is their spread.", "Tensors have x along a and y in the plane of a and b, and a Born tensor is that of the atom at its site's listed position, with a row for each direction of the field. An element's sites are numbered in the structure's order.", "The listed frequencies are harmonic, at Γ and transverse, with each degenerate set given once. Stability away from Γ wasn't calculated.", "The values leave out spin–orbit coupling.", "The remaining notes are on the crystal's structure and ground state.", "The gap in r²SCAN is typically 20 to 30% too narrow, by our tests."], "values": {"static_permittivity": 19.8, "electronic_permittivity": 3.9, "ionic_permittivity": 15.9, "refractive_index": 1.97, "principal_refractive_indices": [1.969, 1.97, 1.982], "birefringence": 0.013, "reflectance_below_the_gap": 0.107, "electronic_polarisability_Å3_per_formula_unit": 15.3, "static_permittivity_tensor": [[18.5, 0, 1.4], [0, 23.2, 0], [1.4, 0, 17.8]], "electronic_permittivity_tensor": [[3.89, 0, -0.02], [0, 3.88, 0], [-0.02, 0, 3.91]], "born_charges_e": [{"site": "Sr", "mean": 2.5, "tensor": [[2.49, 0, -0.06], [0, 2.49, 0], [-0.07, 0, 2.54]]}, {"site": "Sc", "mean": 4.28, "tensor": [[4.25, 0, -0.28], [0, 4.22, 0], [0.25, 0, 4.36]]}, {"site": "Sb", "mean": 5.0, "tensor": [[5.04, 0, 0.2], [0, 4.99, 0], [-0.23, 0, 4.97]]}, {"site": "O1", "mean": -2.38, "tensor": [[-2.93, 0, -0.68], [0, -1.79, 0], [-0.71, 0, -2.41]]}, {"site": "O2", "mean": -2.38, "tensor": [[-2.1, 0.46, 0.39], [0.44, -2.65, -0.67], [0.38, -0.63, -2.39]]}], "infrared_active_frequencies_cm-1": [124, 140, 163, 239, 261, 284, 289, 289, 309, 355, 360, 366, 628, 631, 644], "permittivity_that_each_adds": [3.88, 2.55, 1.46, 0.01, 0.17, 2.14, 1.68, 1.98, 0.55, 0.02, 0.19, 0.27, 0.37, 0.34, 0.32], "other_optical_frequencies_cm-1": [55, 66, 130, 133, 142, 200, 395, 406, 419, 568, 568, 784], "highest_polar_longitudinal_frequency_cm-1": 765}, "measured": ["Measured on Sr2ScSbO6 (tetragonal): static permittivity 12.5 (at 1 MHz)."], "structure": {"cell": {"a": 9.837, "b": 5.686, "c": 5.719, "beta": 125.42}, "sites": [["Sr", "4i", 0.2495, 0, 0.7449], ["Sc", "2a", 0, 0, 0], ["Sb", "2d", 0, 0.5, 0.5], ["O", "4i", 0.2569, 0, 0.1962], ["O", "8j", 0.0323, 0.2556, 0.2897]], "relaxed_in": "r²SCAN", "starting_structure": "a calculated one from the Open Quantum Materials Database"}, "ground_state": {"method": "r²SCAN", "program": "dft", "energy_above_hull_meV_per_atom": 0, "magnetic_order": "none"}, "notes_on_the_results": {"notes": ["Of the 15.9 that the ions add to the mean permittivity, 3.88 comes from the vibration at 124 cm⁻¹ (kinetic energy 56% Sr, 27% O and 14% Sb), 2.55 from that at 140 cm⁻¹ (59% Sr, 21% O and 17% Sb) and 2.14 from that at 284 cm⁻¹ (49% O, 39% Sc and 11% Sb). The polar vibrations' mean frequency, weighted by what each adds and taken over inverse squares, is 175 cm⁻¹.", "The lowest optical vibration's kinetic energy is 99% O, and the highest one's 100% O.", "The structure's symmetry forbids piezoelectricity."]}, "run_times": {"this_property": ["r²SCAN DFPT Γ-point phonons, permittivity and Born charges with their ground state (10 atoms, 4×4×4 k-mesh, further k-points of its own for the field's response): 33 s on 16 vCPUs (Intel Xeon)."]}}